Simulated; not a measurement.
{"formula": "LaSeF", "space_group": "Pnma", "property": "spin–orbit splittings at the band edges", "method": {"name": "r²SCAN with spin–orbit coupling", "program": "dft", "known_error": "In our tests on 11 semiconductors with no atom heavier than tellurium, r²SCAN's split-off energies were typically 5% under the measured ones (in Carrier and Wei, arXiv:cond-mat/0403409), while its gaps are usually too narrow, and its spin splittings have had only one test against measurement (Sakano et al., arXiv:1205.3005)."}, "notes": ["The bands, and so the gap, were made self-consistent with spin–orbit coupling, with no atom moved.", "The crystal has an inversion, which with time reversal keeps every level twofold, so no band's spins are split.", "Coordinates of k are in the reciprocal axes of the conventional cell.", "The remaining notes are on the crystal's structure and ground state.", "The gap in r²SCAN+rVV10 is typically 20 to 30% too narrow, by our tests."], "caution": "The crystal's structure or ground state is in some doubt; see the notes after the results.", "values": {"r²SCAN_gap_without_the_coupling_eV": 3.37, "r²SCAN_gap_with_the_coupling_eV": 3.33, "valence_top_at": "near k = (0.17, 0, 0.08)", "conduction_bottom_at": "near k = (0, 0.44, 0)", "valence_spin_splitting_meV": 0, "valence_spin_splitting_coefficient_α_eV_Å": 0, "conduction_spin_splitting_meV": 0, "conduction_spin_splitting_coefficient_α_eV_Å": 0}, "measured": ["Measured on LaSeF (P4/nmm): band gap 2.2 eV.", "Measured on LaSeF (P4/nmm): band gap 2.3 eV (powder, diffuse reflectance)."], "structure": {"cell": {"a": 10.549, "b": 4.332, "c": 6.597}, "sites": [["La", "4c", 0.087, 0.25, 0.2321], ["Se", "4c", 0.3419, 0.25, 0.0385], ["F", "4c", 0.4538, 0.25, 0.5762]], "relaxed_in": "r²SCAN+rVV10", "starting_structure": "a guess, made by putting other elements into another crystal's structure, and relaxing or resizing it with learned potentials"}, "ground_state": {"method": "r²SCAN+rVV10", "program": "dft", "energy_above_hull_meV_per_atom": 104, "magnetic_order": "none"}, "notes_on_the_results": {"notes": ["Without the coupling, neither edge is a threefold level that lies clear of the other bands, so no split-off energy is given.", "The remaining notes are on the crystal's structure and ground state.", "The crystal lies 104 meV per atom above another structure of this formula, one from the Materials Project in space group P6_3/mmc."]}, "run_times": {"this_property": ["r²SCAN single point, 2 runs (12 atoms): 6 s (36 k-points) and 12 s (126 k-points) on 4 vCPUs (AMD EPYC).", "r²SCAN single point with band energies (12 atoms, 36 k-points, bands at 69 k-points): 12 s on 16 vCPUs (AMD EPYC).", "r²SCAN single point with band energies, 3 runs (12 atoms, 36 k-points): from 9 s (bands at 17 k-points) to 10 s (bands at 32 k-points) on 4 vCPUs (AMD EPYC), summing to 28 s.", "r²SCAN+SOC single point with band energies (12 atoms, 36 k-points, with a search for the band edges over many further k-points): 18 s on 16 vCPUs (AMD EPYC).", "Together these used 11 vCPU-minutes."]}}